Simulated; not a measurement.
{"step": "CH3C(O)2CHC(CH)O* → CH3C(O)2CHC(C)O* + H*", "face": "Ru(10-11)", "about": "Part of a network of reactions for the thermal atomic layer deposition of Ru on itself. The slab was cut from the crystal at rev-vdW-DF2's lattice (a = 2.711, c = 4.276 Å), and is 6.5 Å thick, with its lowest 50% of atoms held. In rev-vdW-DF2 its surface energy is 10% above that of the lowest face that was tried, (0001). In rev-vdW-DF2's tests of this slab with Cl, CO and an adatom, a finer k-mesh than the energies' moved an energy of adsorption by up to 0.02 eV (1.0%), a wider cell (where the site was the same) by 0.008 eV (0.4%), and more held layers by 0.09 eV (4.8%), where the percentages are of those energies' mean size.", "method": "Plane-wave PAW DFT in our DFT code. rev-vdW-DF2 made the structures and vibrations, from starts that learned potentials proposed, and r²SCAN+rVV10, optB88-vdW and RPBE are single points on those structures. optB88-vdW is close kin to rev-vdW-DF2, so their agreement shows little, and RPBE has no dispersion, so it binds large fragments too weakly. A star marks what is adsorbed. Each fragment is alone in its cell on a clean face, where a film that grows is crowded and rough. Energies are electronic, with no zero-point energy unless they say so. The slab is Ru56, with its lowest 28 atoms held, in a cell of 0.93 nm² by 25 Å, with a dipole correction. Its k-mesh is 2×2 shifted for structures and 3×3 for energies, which are extrapolated from a Gaussian smearing of 0.2 eV. Each energy had a search for lower electronic states. rev-vdW-DF2's also tested for a magnet, and the other methods have spin only where it found one. Wavenumbers are with the slab held still, so by the reduced mass the stretch of a bond to one of its atoms is too low, by up to about half where that atom is much the lighter. Reactants and products are each at their lowest found, and apart, from runs that aren't among those timed here. Atoms count as bonded within 1.22 times the sum of their covalent radii plus 0.1 Å, and hollows of different stacking aren't told apart.", "search": "The learned potential PET-MAD began 18 scans and 40 guesses with the bonds half made, and refined the lowest, which it also tried at 24 other places. Another learned potential climbed from 32 copies of the lowest tops. DFT tried 4 of the lowest paths, and a lower one may exist. Moves between sites and conformers are taken to be faster than the step. One calculator jumped between all these structures, which is the likely cause of any warning on its trajectory's energy.", "known_errors": ["Against 15 barriers of small molecules on Ru, Rh, Ir and NiAl, derived from measurements (three are those of functionals that match molecular beams, one of them RPBE), the mean absolute error was 0.41 eV (46% of the mean size) in rev-vdW-DF2, 0.50 (55%) in r²SCAN+rVV10, 0.35 (39%) in optB88-vdW and 0.16 (18%) in RPBE. On average rev-vdW-DF2 put the 7 from the gas 0.56 eV (77%) too low, the 5 splittings on the surface 0.29 eV (31%) too low and the 3 recombinations 0.28 eV (22%) too high. In rev-vdW-DF2, 29 differences between them of over 0.2 eV (0.87 on average) were 58% off, and 86% had the right sign. So rev-vdW-DF2 missed our pass mark (0.2 eV and 25%, with differences under 50% off and 85% right in sign). RPBE met it. Trends between faces are barely tested. No measured case had a halogen, a precursor or a large ligand, or was on Mo or a silicide.", "A random 162 steps were searched again on PET-MAD alone, about three times as hard and from another seed. In rev-vdW-DF2 its top was over 0.1 eV lower (about 14% of a typical barrier) in 24, and that much higher in 11. Only 10 of the lower ones were converged saddles that lead to the products, and those were at most 0.5 eV lower.", "As a test of the program alone, VASP made r²SCAN+rVV10 single points on the same structures for 1099 steps of smaller fragments without spin. Its barriers differed from our DFT code's by a mean 0.004 eV (0.6% of their mean size), and by at most 0.03."], "outcome": "The top is a saddle that was converged on DFT's forces, with a negative curvature along its mode. DFT relaxations from its two sides gave the structures before and after it. Those could stop at 0.05 eV/Å, so either may be a shelf and no true minimum.", "top_above_the_reactants_eV": {"rev-vdW-DF2": 0.46, "r²SCAN+rVV10": 0.44, "optB88-vdW": 0.54, "RPBE": 0.48, "range": "0.10 eV, 21% of their mean size (0.10 eV without RPBE)"}, "reaction_energy_eV": {"rev-vdW-DF2": -0.53, "r²SCAN+rVV10": -0.65, "optB88-vdW": -0.42, "RPBE": -0.5, "range": "0.23 eV, 44% of their mean size (0.23 eV without RPBE)", "signs": "agree"}, "rates": {"about": "By transition-state theory, at kT/h over the highest in free energy of the top and the two sides, with no tunnelling, diffusion or count of equivalent paths. Where two fragments meet, a constant is per site, and is to be multiplied by both coverages. The adsorbate's atoms vibrate harmonically on a rigid slab, with imaginary modes and those under 50 cm⁻¹ raised to that, which understates the entropy of what is loosely bound.", "°C": [200, 300, 400], "forward": {"rev-vdW-DF2_zero_point_change_to_the_top_eV": -0.14, "rev-vdW-DF2_prefactor_over_the_top_at_300_°C_per_s": "1.5e+13", "log10_rate_constant_per_s": {"rev-vdW-DF2": [9.7, 10.3, 10.8], "r²SCAN+rVV10": [9.9, 10.5, 11.0], "optB88-vdW": [8.8, 9.6, 10.2], "RPBE": [9.5, 10.2, 10.7], "range": [1.1, 0.9, 0.8], "range_without_RPBE": [1.1, 0.9, 0.8]}}, "backward": {"rev-vdW-DF2_zero_point_change_to_the_top_eV": -0.03, "rev-vdW-DF2_prefactor_over_the_top_at_300_°C_per_s": "1.3e+13", "log10_rate_constant_per_s": {"rev-vdW-DF2": [2.9, 4.7, 6.0], "r²SCAN+rVV10": [1.8, 3.8, 5.3], "optB88-vdW": [3.2, 5.0, 6.2], "RPBE": [3.0, 4.8, 6.1], "range": [1.4, 1.2, 0.9], "range_without_RPBE": [1.4, 1.2, 0.9]}}}, "in_rev-vdW-DF2": {"apart": {"CH3C(O)2CHC(CH)O*": "C to 2 Ru; C to 1 Ru (×2); O to 2 Ru (×3)", "CH3C(O)2CHC(C)O*": "C to 4 Ru; C to 1 Ru (×2); O to 2 Ru (×3)", "H*": "H to 3 Ru"}, "along_the_path": {"before": {"eV_against_the_top_on_the_structures_mesh": -0.49, "parting_C1–H2_Å": 1.11, "bonded": "C to 2 Ru; C to 1 Ru (×2); O to 2 Ru (×3)"}, "top": {"eV_against_the_top_on_the_structures_mesh": 0.0, "parting_C1–H2_Å": 1.51, "bonded": "C to 4 Ru; H to 1 Ru; C to 1 Ru (×2); O to 2 Ru (×3)"}, "after": {"eV_against_the_top_on_the_structures_mesh": -0.89, "parting_C1–H2_Å": 3.02, "bonded": "C to 4 Ru; H to 2 Ru; C to 1 Ru (×2); O to 2 Ru (×3)"}}, "at_the_top": {"bonds_to_the_slab_Å": {"C1–Ru(s)": [1.98, 2.05, 2.38, 2.42], "H2–Ru(s)": [1.71], "C3–Ru(s)": [2.17], "O4–Ru(s)": [2.24, 2.27], "C5–Ru(s)": [2.19], "O12–Ru(s)": [2.05, 2.17], "O13–Ru(s)": [2.06, 2.18]}, "own_bonds_Å": {"C1–C3": 1.45, "C3–O4": 1.38, "C3–C5": 1.44, "C5–C7": 1.54, "C7–C8": 1.52, "C7–O12": 1.43, "C7–O13": 1.45}, "bader_charge_e": -1.94, "bader_charges_e": {"C1": -0.43, "C3": 0.48, "O4": -0.98, "C5": -0.13, "C7": 0.89, "C8": 0.04, "O12": -0.94, "O13": -0.94}, "work_function_eV": {"clean": 5.2, "with_it": 4.68}, "d_band_centre_of_the_bonded_atoms_when_clean_eV": -1.38, "largest_move_of_a_slab_atom_Å": 0.23, "wavenumbers_cm-1": "824i 149 152 170 209 229 247 308 316 336 367 382 426 468 483 511 584 597 646 663 760 792 865 910 952 1040 1068 1109 1145 1265 1326 1349 1422 1427 1694 2957 2997 3033 3039", "structure_Å": "C1 0.00 0.00 0.99; H2 -0.75 1.09 1.72; C3 1.20 -0.48 1.65; O4 2.25 0.41 1.70; C5 1.38 -1.89 1.88; H6 2.34 -2.15 2.35; C7 0.28 -2.91 2.22; C8 0.18 -3.16 3.71; H9 -0.09 -2.23 4.23; H10 -0.60 -3.92 3.90; H11 1.14 -3.53 4.10; O12 -1.03 -2.57 1.73; O13 0.54 -4.16 1.55; Ru(s) 1.53 1.35 -0.24; Ru(s) 1.47 -1.46 -0.27; Ru(s) -1.21 -1.38 0.07; Ru(s) -1.13 1.35 0.07; Ru(s) 3.71 -0.04 0.07; Ru(s) -1.19 -4.13 0.22; Ru(s) 1.48 -4.13 -0.28"}}, "run_times": ["a search for a fragment's poses with the learned potential PET-MAD (69 atoms): 448 s on 16 vCPUs (AMD EPYC).", "a search for a step's saddles with the learned potential PET-MAD (69 atoms): 741 s on 16 vCPUs (AMD EPYC).", "rev-vdW-DF2 search for a saddle and its ends in our DFT code, with the learned potential PET-MAD choosing the steps, 2 runs (69 atoms): 667 to 885 s each on 16 vCPUs (AMD EPYC, Intel Xeon).", "rev-vdW-DF2 relaxation of a slab in our DFT code (56 atoms): 27 s on 16 vCPUs (AMD EPYC).", "rev-vdW-DF2 single point on a slab in our DFT code, with a search for lower electronic states, 3 runs (56 to 69 atoms): 19 to 386 s each on 16 vCPUs (AMD EPYC).", "r²SCAN+rVV10 single point on a slab in our DFT code, with a search for lower electronic states, 2 runs (56 to 69 atoms): 107 to 304 s each on 16 vCPUs (AMD EPYC, Intel Xeon).", "optB88-vdW single point on a slab in our DFT code, with a search for lower electronic states, 2 runs (56 to 69 atoms): 68 to 137 s each on 16 vCPUs (Intel Xeon).", "RPBE single point on a slab in our DFT code, with a search for lower electronic states, 2 runs (56 to 69 atoms): 29 to 69 s each on 16 vCPUs (AMD EPYC, Intel Xeon).", "searches for saddles and their ends with a learned potential, and not DFT (69 atoms): 12 s on one shared H100.", "rev-vdW-DF2 force constants of an adsorbate by finite differences in our DFT code, 3 runs (69 atoms): 368 to 628 s each on 16 vCPUs (AMD EPYC, Intel Xeon)."]}